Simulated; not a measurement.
{"defect": "a regular Si atom, as a place where a carrier may trap itself", "place": "4.5 Å into the amorphous SiO₂ from interface 1, the Si face, (0001), of 4H-SiC under nitrided SiO₂", "stack": "nitrided SiO₂ on the polar faces of 4H-SiC", "series": ["regular sites of one stack as traps, in a stack of nitrided SiO₂ on the polar faces of 4H-SiC"], "model": "The clean cell has 283 atoms and is 11.1 × 11.1 Å in the plane. It repeats 15 Å of 4H-SiC and 12 Å of amorphous SiO₂, with no vacuum. In the plane the 4H-SiC has r²SCAN's lattice constant (a = 3.078 Å). The film is one small, fully bonded network of about 2.3 g/cm³, which stands in for the glass. It has five N atoms near interface 1, but its band edges and permittivity are taken as the pure oxide's. Interface 1 has six Si–O and five Si–N bonds to the film, with one C adatom on three Si. Interface 2 has three C–Si and three C–O bonds to the film, with eight threefold N atoms in place of C. The cell is one of 48 networks that were annealed by switching bonds under a model of springs, with three H atoms on chosen sorts of site. The learned potential PET-MAD relaxed the lowest, and r²SCAN chose among eight for a low energy, a clean gap, a small field in the channel and a usual density. The cell was aged until 47 anneals and pushes with PET-MAD proposed nothing that r²SCAN put 0.01 eV lower. r²SCAN then relaxed its atoms and its period. A real interface has many local structures, and this is only one.", "method": "Plane-wave PAW DFT in our DFT code, with waves that fade out about a cutoff of 510 eV and end at 561, the one k-point (¼, ¼, ¼) and 0.01 eV of Gaussian smearing. The meta-GGA r²SCAN and the screened hybrid HSE06 each relaxed all the atoms, at a fixed lattice. The learned potential PET-MAD, which knows no charge, relaxed 40 starts near this site and proposed 8 forms. Rough neutral single points, and then the relaxed states' orbitals, suggested which charges could be stable with the Fermi level between about -1.6 and 4.7 eV on HSE06's scale below. No charge past ±4 was tried, nor past ±2 in a cell that differs from the clean one only by an O atom or an added H. r²SCAN relaxed the likeliest forms, and some that were built by rule, with the charge 0 or −1. In each charge that it held, it also relaxed any new form among the lowest two that another learned potential found from those forms and 32 or more distortions. That search had two rounds, whose starts and forms are counted together, repeats included. The second had more and other distortions, and handed up to twice as many forms to r²SCAN. HSE06 relaxed the lowest of them and further starts, with the charge 0 or −1. Each charge's lowest state was then solved again, in every functional, with a free spin and a search for lower electronic states. A charge counts only if it stays at the defect. Its periodic images are removed by this study's own solution of Komsa and Pasquarello's model, with a Gaussian charge and a fitted dipole between layers of calculated permittivity, lined up at the far atoms. As a check, HSE06 relaxed each state again in a cell of twice the area, without that search. A layer's band edges are calculated apart, in the same functional on a k-mesh, and lined up by the potential at its inner atoms. They are the bulk material's, and lack a thin layer's confinement, though a monolayer's are those of the lone sheet. A crystal's have r²SCAN's shift from spin–orbit coupling, which nothing else has, and a glass's lie in the tails of its bands. No energy has vibrations or temperature.", "known_errors": "Against 10 measured levels of dangling bonds at Si and SiC under SiO₂, HSE06 was 0.58 eV off on average (28% of the gap). That failed our check, as it did no better between like cases than predicting no change. On Si its +1/0 levels were on average 0.31 eV too low (28%), and its 0/−1 levels 0.13 eV too high (12%). On SiC those of a C adatom over a second-layer C, which may not be the measured centre, were 2.01 eV too high (62%). On the hollow site, which was tried afterwards, its +1/0 level was 0.43 eV too low (13%), and its 0/−1 level 0.92 eV too high (28%). Against 46 measured levels of main-group defects in bulk crystals, placed in the middle of such stacks' channels, HSE06 gave a value for 43, and was 0.13 eV off on average (7% of the gap). That missed our marks, but beat predicting no change between like cases. Against 24 measured levels of transition metals placed likewise, HSE06 was 0.18 eV off on average (13% of the gap). That passed our check. Against 9 measured levels in insulators, which are less surely assigned, HSE06 gave a value for 7, and was 0.54 eV off on average (8% of the insulator's calculated gap), mostly too low. That missed our marks, but beat predicting no change between like cases. Against 36 measured valence offsets at insulators, HSE06 was 0.73 eV off on average (36% of their size), mostly too low. That missed our marks, but beat predicting no change between like cases. HSE06's isotropic hyperfine couplings were a median of 22% from 9 measured ones. That missed our marks, but beat predicting no change between like cases. A 4×4 k-mesh moved r²SCAN's formation energies of seven defects by up to 0.03 eV (about 1%) in a stack on Si that is 12 Å wide, and a Si vacancy's by 0.18 eV (about 5%) in one of 11 Å. The search for forms had one round unless the method says two, and it can miss a lower one, above all in a glass. After one round, a harder search put some charge over 0.1 eV lower in r²SCAN in 18 of 70 random defects, by 0.55 eV on average (19% of those formation energies) and up to 1.3. After two, a third round did so in 8 of 50 others, by 0.47 eV on average (23% of those formation energies) and up to 1.0. A state with fewer than two unpaired electrons had our DFT code's light search for lower electronic states, and its standard one lowered none of 180 such states. In 139 defects, VASP's r²SCAN levels on the same structures differed by 0.02 eV on average (0.8% of the first layer's HSE06 gap).", "notes": ["The clean stack has this site as it stands, so the formation energies are only those of charging or reshaping it.", "None of the other charges that were tried gave HSE06 a deep level in that range. This cell can't show a shallow level.", "The defect may have further levels in its own layer's wider gap, since a charge whose orbital lies in the bands of 4H-SiC can't be kept on it here."], "conventions": "Edges, levels and orbitals count from each functional's own valence edge of 4H-SiC, where that layer comes nearest to the defect. A formation energy has the Fermi level there. Atoms keep their numbers in the clean stack. The near atoms' places count from the defect's centre, with z across the layers. Each is at its periodic image nearest that, so a bond may cross the cell's edge. An IAO charge is an atom's charge in our DFT code's intrinsic atomic orbitals.", "the_site_in_the_clean_stack_in_HSE06": {"atoms": [{"atom": "Si209", "bonds_angstrom": ["O 1.587", "O 1.611", "O 1.626", "O 1.653"], "bond_angles_degrees": [100.9, 104.8, 104.8, 106.2, 115.5, 125.2], "iao_charge": 1.82}]}, "band_edges_eV": {"HSE06": {"4H-SiC": {"valence": 0.0, "conduction": 3.13}, "amorphous SiO₂": {"valence": -2.52, "conduction": 4.95}}, "HISS": {"4H-SiC": {"valence": 0.0, "conduction": 3.67}, "amorphous SiO₂": {"valence": -2.88, "conduction": 5.66}}, "TASK": {"4H-SiC": {"valence": 0.0, "conduction": 2.96}, "amorphous SiO₂": {"valence": -2.36, "conduction": 6.13}}, "r²SCAN": {"4H-SiC": {"valence": 0.0, "conduction": 2.6}, "amorphous SiO₂": {"valence": -2.08, "conduction": 4.28}}, "G₀W₀ from HSE06, in the bulk crystal, on HSE06's scale, with no like correction to the defect's levels": {"known_error": "G₀W₀'s edges aren't shown to be better than the hybrids'. It has no vertex terms or vibrations, its gap of Si is 1.41 eV, or 26% over the 1.12 measured at room temperature, and a start from r²SCAN made seven crystals' gaps 6 to 15% narrower.", "4H-SiC": {"valence": -0.68, "conduction": 3.01}}}, "lowest held charges as the Fermi level rises through the gap of 4H-SiC": {"HSE06": ["0"], "HISS": ["0"], "TASK": ["0"], "r²SCAN": ["0"]}, "charge_states": [{"charge": "0", "formation_energy_eV": {"HSE06": 0.0, "HISS": 0.0, "r²SCAN": 0.0}, "in_HSE06": {"net_spin_moment_mu_B": 0, "atoms": [{"atom": "Si209", "bonds_angstrom": {"O258": 1.587, "O273": 1.611, "O256": 1.626, "O262": 1.653}, "bond_angles_degrees": [101.0, 104.8, 104.8, 106.2, 115.6, 125.2], "iao_charge": 1.82, "iao_charge_in_the_clean_stack": 1.82}], "largest_move_of_a_host_atom_angstrom": {"within 5 Å": 0.01, "beyond": 0.0}, "included_correction_for_periodic_images_eV": 0.0, "near_atoms_angstrom": {"Si209": [0.0, 0.0, 0.0], "O258": [-1.45, 0.35, 0.55], "O273": [-0.23, -0.78, -1.39], "O256": [0.93, 1.28, -0.38], "O262": [0.7, -0.65, 1.35], "Si221": [2.37, 1.36, 0.35], "Si213": [1.29, 0.22, 2.61], "Si201": [-2.82, 0.99, 0.05], "Si205": [0.47, -1.7, -2.52], "O280": [3.15, -0.05, 0.16], "O223": [2.07, 1.49, 1.95], "O266": [-2.53, 1.48, -1.45], "O278": [1.11, -2.79, -1.5], "O229": [0.09, 0.68, 3.56], "O231": [2.51, -2.64, 0.86], "O265": [-2.39, -0.07, 2.95], "Si190": [3.54, -1.62, 0.13]}}, "change of HSE06's formation energy in a cell of twice the area, eV": 0.0}], "charges_tried_and_not_held": {"HSE06": {"−1": "an electron lay in the stack's own empty states, wholly or in part"}, "r²SCAN": {"−1": "an electron lay in the stack's own empty states, wholly or in part"}}, "run_times": ["r²SCAN relaxation in our DFT code (283 atoms): 42 s on 16 vCPUs (AMD EPYC).", "search of the defect's forms with the learned potential PET-MAD, 2 runs (283 atoms): 211 to 374 s each on 16 vCPUs (Intel Xeon).", "r²SCAN single point with a search for lower states in our DFT code (283 atoms): 96 s on 16 vCPUs (AMD EPYC).", "r²SCAN rough single points on the proposed forms in our DFT code (283 atoms): 161 s on 16 vCPUs (Intel Xeon 6975P-C).", "r²SCAN relaxation in our DFT code, 3 runs (283 atoms): 11 to 19 s each on one H100.", "relaxations with a learned potential, and not DFT, 2 runs (283 atoms): 11 to 18 s each on one shared H100.", "r²SCAN single point with a search for lower states in our DFT code (283 atoms): 12 s on one H100.", "HSE06 relaxation in our DFT code (283 atoms): 272 s on 16 vCPUs (AMD EPYC).", "HSE06 single point with a search for lower states in our DFT code, 2 runs (283 atoms): 31 to 34 s each on one H100.", "HSE06 relaxation in our DFT code, 3 runs (283 to 566 atoms): 19 to 57 s each on one H100.", "HISS single point with a search for lower states in our DFT code (283 atoms): 51 s on one H100.", "HISS single point with a search for lower states in our DFT code (283 atoms): 56 s on one H200.", "TASK single point with a search for lower states in our DFT code (283 atoms): 11 s on one H100.", "TASK single point with a search for lower states in our DFT code (283 atoms): 86 s on 16 vCPUs (AMD EPYC).", "HSE06 relaxation in our DFT code (566 atoms): 36 s on one H200."]}